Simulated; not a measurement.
{"formula": "Sr2ScGaO5", "space_group": "Ima2", "property": "point defect", "of": {"defect": "Sc vacancy"}, "method": {"name": "HSE06 supercell at one k-point, with the atoms held where r²SCAN left them after a search in PBEsol, and corrected for its size", "program": "VASP 6.6.1, with our DFT code for the band gap and the permittivities, and pydefect 0.10.1 for the correction", "known_error": "This sort of defect wasn't checked systematically, but donors' levels deeper than 0.1 eV were 0.3 eV from measured ones on average, and anion vacancies' 0.5 eV; it binds localised holes less deeply than our study in r²SCAN, by up to 2 eV in the widest gaps."}, "notes": ["Charges from +3 to −3 were calculated, in a supercell of 90 atoms whose images lie 11.8 Å apart. There, at one mean-value k-point, away from Γ, VASP relaxed 59 defect structures with PBEsol, and then, with r²SCAN, the best at each charge that the defect held. A relaxation stops, often at its first step in the second functional, once it is predicted to gain under 4 meV more in the first or 8 meV in the second, and that gain is counted. One that runs out of steps may have up to 50 meV left. The size correction (after Kumagai and Oba) uses a static permittivity of 12 to 21 by axis.", "Each charge's spin was chosen at a k-point that splits degenerate levels, and in PBEsol unless another came close there, so a higher one may be the true one. Only the nearest neighbours are listed, so longer bonds may be left out.", "The remaining notes are on the crystal's structure and ground state.", "The gap in r²SCAN is typically 20 to 30% too narrow, by our tests."], "caution": "Some of these results are doubtful; see the notes after them.", "structure": {"cell": {"a": 15.112, "b": 5.925, "c": 5.697}, "sites": [["Sr", "8c", 0.1116, 0.0205, 0], ["Sc", "4a", 0, 0, 0.4937], ["Ga", "4b", 0.25, 0.5722, 0.0238], ["O", "4b", 0.25, 0.6592, 0.3447], ["O", "8c", 0.012, 0.7465, 0.2459], ["O", "8c", 0.1441, 0.0663, 0.4721]], "relaxed_in": "r²SCAN", "starting_structure": "a calculated one from the Materials Project"}, "values": {"host_band_gap_eV": 4.5, "stable_charges": null, "transition_levels": [{"charges": "+3/+1", "above_valence_band_eV": null, "below_conduction_band_eV": null}, {"charges": "+1/-1", "above_valence_band_eV": null, "below_conduction_band_eV": null}, {"charges": "-1/-3", "above_valence_band_eV": 1.51, "below_conduction_band_eV": 3.0}]}, "ground_state": {"method": "r²SCAN", "program": "our DFT code", "energy_above_hull_meV_per_atom": 0, "magnetic_order": "none"}, "notes_on_the_results": {"notes": ["VASP then ran HSE06 on seven of the defect's structures and on the perfect cell, with the atoms held. Those are the states that were stable in r²SCAN or might become so, and the hybrid hasn't tested any other charge. The valence-band top is the perfect cell's highest level, moved by r²SCAN's step from its k-point to the true top, and the gap of 4.5 eV is HSE06's by our DFT code.", "As the Fermi level rises through the gap, the defect's charge seems to go from +3 to +1, then −1, then −3. (+3/+1) isn't settled, and came out 0.50 eV above the valence-band top and 4.01 eV below the conduction-band bottom. It takes more than one electron at once, but there the charge +2 lies 0.02 eV higher, so near that a negative U isn't shown. (+1/−1) isn't settled: at a charge of 0, its hole might trap itself in so polar a crystal, and no distortion that would trap it was calculated. Whatever that state's energy, the charges +1 and −1 cross 1.16 eV above the valence-band top and 3.34 eV below the conduction-band bottom, so the acceptor level is at least that deep. The charge of +1 may not be stable at all, since the state at a charge of 0 may lie lower. (−1/−3) lies 1.51 eV above the valence-band top and 3.00 eV below the conduction-band bottom. It takes more than one electron at once (negative U), and there the charge −2 lies 0.17 eV higher.", "Counting from the valence-band top, the study from r²SCAN's energies, in the same gap, has (+3/+2) at 0.29 eV; (+2/+1) at 0.73 eV; (+1/−1) unsettled at 1.18 eV; (−1/−2) unsettled at 1.27 eV; (−2/−3) at 1.74 eV. That study's energy at a charge of −2 isn't plain r²SCAN's, whose self-interaction tends to spread a carrier. The trapped hole's energy is taken from its orbital, as calculated in the same structure without that carrier. Not all of that study's levels are settled.", "At a charge of −3, its 6 nearest O (at first 2.06 to 2.22 Å away) move by 0.1 to 0.3 Å outwards. At a charge of −1, its 6 nearest O (at first 2.06 to 2.22 Å away) move by up to 0.4 Å outwards and 0.3 Å inwards, and two O have formed a bond of 1.54 Å. At a charge of +1, its 6 nearest O (at first 2.06 to 2.22 Å away) move by up to 0.4 Å outwards and 0.3 Å inwards, and 4 atoms have between them formed 2 O–O bonds of 1.53 Å. At a charge of +3, with two unpaired electrons and 94% of the atoms' spin on four O, one O atom nearby moves 1.0 Å towards the site, and then has 1 O at 1.34 Å, while 3 other O atoms move 0.6 to 0.8 Å, and 4 atoms have between them formed 2 O–O bonds of 1.34 to 1.37 Å.", "At a charge of +3, HSE06 leaves a force of 1.5 eV/Å, net of any in the perfect cell, on an atom, so that state might gain up to some tenths of an eV by relaxing. With self-interaction taken out, the study in r²SCAN traps a hole 1.74 eV from the valence-band top, at a charge of −2. Methods can differ by half an eV or more on such a carrier, even on one structure.", "At a charge of +3 and +1 at least one starting structure didn't settle, or rearranged the whole cell, and is left out. At a charge of −1 or above, the vacancy's holes can bond the anions around it in many ways. So further starting structures brought those anions together, or moved one towards the empty site. The most promising new structures, if any, were also relaxed in r²SCAN, and count where it finds them clearly lower. A still lower one isn't ruled out.", "In r²SCAN another spin lay about as low at a charge of −1. The hybrid wasn't run with that spin, so such a charge may be more stable than it seems here.", "HSE06 often makes so wide a gap too narrow, by a few tenths of an eV or, in the widest, by over 2 eV, so levels may lie further from one edge or both than is given, and one just inside the true gap may be missed."]}, "run_times": {"this_property": ["Our DFT code, r²SCAN single point (18 atoms, 32 k-points): 11 s on 4 vCPUs (AMD EPYC).", "Our DFT code, HSE06 single point (18 atoms, 32 k-points): 54 s on 16 vCPUs (AMD EPYC).", "Our DFT code, r²SCAN single point with band energies (18 atoms, 75 k-points, bands at 4 k-points): 16 s on 4 vCPUs (AMD EPYC).", "Our DFT code, r²SCAN DFPT Γ-point phonons, permittivity and Born charges with their ground state (18 atoms, 32 k-points, further k-points of its own for the field's response): 6.7 min on 4 vCPUs (AMD EPYC 7R43).", "pydefect, finite-size charge corrections, 76 runs: 2 to 4 s each on 4 vCPUs, summing to 3.0 min.", "Its runs, timed or not, include those on the perfect crystal, and the semilocal search for the defect's structures."]}}